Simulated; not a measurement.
{"formula": "Ga8SbAs7", "space_group": "F-43m", "property": "vacancy", "of": {"defect": "Ga vacancy", "site": ["Ga", "16e", 0.1295, 0.1295, 0.1295], "charge": 0}, "method": {"name": "r²SCAN supercell, relaxed in a fixed cell", "program": "dft", "known_error": "In 25 pure metals the vacancy's energy was 0.3 eV from the measured one on average and up to 1.1 eV off, and five vacancies other than O's in compounds with a gap were 0.2 to 1.1 eV too low; no alloy or metallic compound was checked, and of magnetic compounds only two oxides, whose O vacancies were 0.3 and 0.9 eV too high."}, "notes": ["It is in a supercell of 64 atoms that repeats every 11.5 Å.", "In the compound the chemical potential of Ga is at most its element's, and wherever it is lower, the vacancy costs less by as much.", "The search can miss a lower form, in which a neighbouring anion moves into the empty site. Our studies of charges, which also began from that form, put 8 of 47 such vacancies 0.3 to 1.2 eV lower when neutral.", "Only the neutral defect was calculated, though in a crystal with a gap a charged one may cost less.", "An element's sites are numbered in the order in which the structure lists them.", "The values leave out spin–orbit coupling.", "The remaining notes are on the crystal's structure and ground state.", "With spin–orbit coupling a gap in r²SCAN is usually too narrow, so it needn't be nearer the real one than the gap without."], "caution": "The crystal's structure or ground state is in some doubt; see the notes after the results.", "structure": {"cell": {"a": 11.455}, "sites": [["Ga", "16e", 0.1295, 0.1295, 0.1295], ["Ga", "16e", 0.6247, 0.6247, 0.6247], ["Sb", "4a", 0, 0, 0], ["As", "4b", 0.5, 0.5, 0.5], ["As", "24g", 0.0001, 0.25, 0.25]], "relaxed_in": "r²SCAN", "starting_structure": "an ordered model of a disordered alloy, made by putting other elements into a structure from the Materials Project or the Crystallography Open Database and relaxing it with the learned potential PET-OMat"}, "values": {"formation_energy_with_its_atom_put_in_its_element_eV": 2.84, "the_same_with_no_atom_moved_eV": 3.54, "element_as": "α-Ga (space group Cmce)", "change_of_net_moment_muB": null}, "ground_state": {"method": "r²SCAN", "program": "dft", "energy_above_hull_meV_per_atom": 18, "magnetic_order": "none"}, "notes_on_the_results": {"notes": ["Of the sites that DFT relaxed, the cheapest is Ga1. The energy with no atom moved is rough, since it adds the gain by relaxing as found on the relaxation's coarser k-points.", "Relaxing moves the nearest atoms: 3 As by 0.17 Å inwards; 1 Sb by 0.72 Å inwards. The distances that shorten by 0.4 Å or more, to under 3.6 Å, are 3 As–Sb from 4.05 to 3.27 Å.", "It has no moment in this cell, where both spins share an odd number of electrons equally, though a lone vacancy would have at least one unpaired. The crystal's gap in r²SCAN is 0.55 eV, and the vacancy leaves 3.0 empty states in it, about 0.1 eV above the valence band (from −0.5 to 0.4 eV in this cell). Electrons or holes crowd the band of so small a cell, and an estimate of that, 0.04 eV, has been taken off the energy.", "The final run's finer k-points raised the vacancy's energy by 0.11 eV, which is included. A learned potential (PET-OMat) gave DFT its first guesses, and found no other low minimum by pushing the atoms around this vacancy. From the undistorted crystal, DFT reached the same energy. Four further starting structures for DFT had a new bond between two of the vacancy's anions. Those gave no clearly lower form. Also relaxed: Ga2, 0.60 eV higher (its largest move is As's 0.22 Å).", "The remaining notes are on the crystal's structure and ground state.", "Without spin–orbit coupling, a narrow gap in r²SCAN of a compound of Sb, Te, Hg or Tl can be too wide as well as too narrow."]}, "run_times": {"this_property": ["The learned potential PET-OMat, relaxations of a supercell with a vacancy (63 atoms, 2 defect positions): 35 s on 16 vCPUs (AMD EPYC).", "r²SCAN relaxation in a fixed cell, 8 runs (2×2×2 k-mesh): from 27 s (63 atoms, 4 steps) to 79 s (63 atoms, 8 steps) on 16 vCPUs (AMD EPYC), summing to 6.8 min.", "r²SCAN single point, 17 runs (63 atoms): from 13 s (2×2×2 k-mesh) to 72 s (2×2×2 k-mesh, spin-polarised) on 16 vCPUs (AMD EPYC), summing to 14 min.", "r²SCAN single point, 2 runs (16 atoms): 18 s (32 k-points) and 30 s (128 k-points) on 4 vCPUs (AMD EPYC).", "Together these used 5.7 vCPU-hours.", "Its runs, timed or not, include those on the perfect crystal, but not any shared ones behind its element's energy."]}}